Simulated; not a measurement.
{"material": "R-3m Sb(0001) on Fm-3m ScSe(100)", "family": "joints between two conductors", "design": {"substrate": "ScSe", "film": "Sb", "fit": 1}, "method": "One abrupt interface between two stoichiometric slabs in vacuum, at 0 K, with the film strained to the substrate. Each crystal was relaxed beforehand in r²SCAN+rVV10 in VASP. The learned potential PET-MAD ranked its faces and endings, and with D3 chose the arrangement, and but for a ferromagnet set the film's thinning and inner displacements and each slab's far face, which DFT holds as they are. r²SCAN+rVV10 in our DFT code (PAW, 480 eV, dipole correction) relaxed up to 6 Å on each side of the interface, and the same atoms of each slab alone, for up to three pairs of endings. The values are those of the pair with the highest work of separation less what its two cuts cost in the potential.", "check_against_measurements": {"summary": "The works were compared with published values for 30 pairs. The 6 pairs of solid elements, whose values rest on estimated surface energies, were 0.27 J/m² off (root mean square), but the 24 of a metal on a carbide, nitride or boride, mostly measured as liquid drops and then raised by 28% (the median by which the solid metals' calculated surface energies exceed their liquids' measured surface tensions), were 1.3 J/m² too high on average, and their differences hardly beat predicting none (1.15 against 1.26 J/m²). The work functions of 41 faces, nearly all of elements, were 0.31 eV off, and 0.11 eV too low on average. Works between other compounds, and the distance, are unchecked. About a fifth of the library was added after this comparison: most of its magnets, ordered alloys and semimetals, every crystal of over 24 atoms, and those with Pr, Nd or a noble gas.", "properties": {"work of separation": {"bar": "missed, with an error in a change of 1.18 J/m², against a bar of 0.45 and 1.44 for predicting no change", "least_change_taken_as_resolved": "1.45 J/m²"}, "contact potential": {"bar": "missed, with an error in a change of 0.41 eV, against a bar of 0.30 and 0.82 for predicting no change", "least_change_taken_as_resolved": "0.45 eV"}}}, "warnings": ["Nothing tests whether the two crystals would react, or whether this interface could be grown. Other faces, endings or oxygen contents can give very different values."], "substrate": {"formula": "ScSe", "space_group": "Fm-3m", "lattice_lengths_A": [5.454, 5.454, 5.454], "face": "(100)", "cells_in_the_ending": 1, "outer_planes_before_relaxing": "ScSe, ScSe at 2.7 Å", "bare_work_function_eV": 3.07}, "film": {"formula": "Sb", "space_group": "R-3m", "lattice_lengths_A": [4.33, 4.33, 11.337], "face": "(0001)", "cells_in_the_ending": 1, "outer_planes_before_relaxing": "Sb, Sb at 1.5 Å", "bare_work_function_eV": 4.43}, "fit": "7 cells of Sb(0001) on 8 of ScSe(100), with [10-10] along [011], in 119.0 Å² and 136 atoms; the film is strained by +2.9% and +1.8% in the plane and −3.2% along its normal", "values": {"work_of_separation_J_per_m2": 0.76, "shortest_distance_across_A": 3.02, "contact_potential_eV": 1.36}, "standard_errors": {}, "definitions": {"work_of_separation_J_per_m2": "The energy to part the interface into two relaxed slabs, with the film still strained.", "shortest_distance_across_A": "The shortest distance between an atom of the substrate and one of the film.", "contact_potential_eV": "The film's work function less the substrate's, on the bare faces that join."}, "search": ["the learned potential PET-MAD, with D3's dispersion, relaxed 32 placings, and has a work of separation of 0.82 J/m² for this one", "ScSe ends, before relaxing and in one cell of its face, in ScSe, ScSe at 2.7 Å", "Sb ends, before relaxing and in one cell of its face, in Sb, Sb at 1.5 Å"], "other_endings": [], "bonding": "shortest distance across 3.02 Å (Sb–Sc, the film's atom first); contacts within 1.17 times their covalent radii and 0.7 Å of both atoms' shortest: Sb–Sc 5.9 per nm² at 3.02–3.24 Å", "structure": {"cell_A": [[-7.713, 0.0, 0.0], [-3.856, -15.426, 0.0], [0.0, 0.0, 40.32]], "symbols": "Sc Se Sc Se Sc Se Sc Se Sc Se Sc Se Sc Se Sc Se Sc Se Sc Se Sc Se Sc Se Sc Se Sc Se Sc Se Sc Se Sc Se Sc Se Sc Se Sc Se Sc Se Sc Se Sc Se Sc Se Sc Se Sc Se Sc Se Sc Se Sc Se Sc Se Sc Se Sc Se Sc Se Sc Se Sc Se Sc Se Sc Se Sc Se Sc Se Sc Se Sb Sb Sb Sb Sb Sb Sb Sb Sb Sb Sb Sb Sb Sb Sb Sb Sb Sb Sb Sb Sb Sb Sb Sb Sb Sb Sb Sb Sb Sb Sb Sb Sb Sb Sb Sb Sb Sb Sb Sb Sb Sb Sb Sb Sb Sb Sb Sb Sb Sb Sb Sb Sb Sb Sb Sb", "substrate_atoms": 80, "positions_from_the_learned_potential_A": [[-7.71, -11.58, 7.38], [-5.79, -9.65, 7.02], [-5.79, -9.65, 9.8], [-7.72, -11.58, 9.94], [-7.71, -11.57, 12.59], [-5.78, -9.64, 12.59], [-5.77, -9.64, 15.31], [-7.71, -11.56, 15.33], [-7.72, -11.52, 18.02], [-5.73, -9.64, 18.02], [-7.71, -7.72, 7.38], [-5.79, -5.79, 7.02], [-5.79, -5.8, 9.8], [-7.72, -7.72, 9.94], [-7.71, -7.71, 12.59], [-5.78, -5.78, 12.59], [-5.78, -5.78, 15.32], [-7.71, -7.71, 15.34], [-7.72, -7.77, 18.06], [-5.76, -5.79, 18.04], [-7.71, -3.87, 7.38], [-5.79, -1.94, 7.02], [-5.79, -1.94, 9.8], [-7.72, -3.87, 9.94], [-7.71, -3.86, 12.59], [-5.78, -1.93, 12.59], [-5.79, -1.92, 15.33], [-7.71, -3.86, 15.31], [-7.71, -3.9, 18.01], [-5.78, -1.92, 18.05], [-3.86, -11.58, 7.38], [-9.64, -9.65, 7.02], [-9.64, -9.65, 9.8], [-3.86, -11.58, 9.94], [-3.86, -11.57, 12.59], [-9.64, -9.64, 12.59], [-9.65, -9.64, 15.3], [-3.86, -11.57, 15.27], [-3.85, -11.58, 17.92], [-9.69, -9.64, 18.0], [-3.86, -7.72, 7.38], [-1.93, -5.79, 7.02], [-1.93, -5.8, 9.8], [-3.86, -7.72, 9.94], [-3.86, -7.71, 12.59], [-1.93, -5.78, 12.59], [-1.93, -5.78, 15.32], [-3.86, -7.7, 15.27], [-3.85, -7.69, 17.93], [-1.94, -5.79, 18.03], [-3.86, -3.87, 7.38], [-1.93, -1.94, 7.02], [-1.93, -1.94, 9.8], [-3.86, -3.87, 9.94], [-3.86, -3.86, 12.59], [-1.93, -1.93, 12.59], [-1.92, -1.92, 15.33], [-3.86, -3.85, 15.3], [-3.85, -3.82, 17.97], [-1.92, -1.92, 18.05], [-3.86, -0.01, 7.38], [-5.79, -13.51, 7.02], [-5.79, -13.51, 9.8], [-3.86, -0.01, 9.94], [-3.86, 0.0, 12.59], [-5.78, -13.5, 12.59], [-5.78, -13.49, 15.32], [-7.71, -15.42, 15.32], [-7.72, -15.35, 18.01], [-5.76, -13.47, 18.04], [-7.71, -0.01, 7.38], [-9.64, -13.51, 7.02], [-9.64, -13.51, 9.8], [-0.0, -0.01, 9.94], [0.0, 0.0, 12.59], [-9.64, -13.5, 12.59], [-9.64, -13.49, 15.32], [-11.57, -15.42, 15.29], [-7.71, -0.02, 17.96], [-9.66, -13.48, 18.03], [-2.49, -9.56, 33.3], [-3.79, -11.76, 31.85], [-5.09, -9.56, 29.58], [-6.38, -11.76, 28.13], [-3.81, -11.76, 25.94], [-5.14, -9.56, 24.45], [-2.5, -9.55, 22.36], [-3.77, -11.74, 20.92], [-6.35, -11.76, 33.3], [-7.64, -13.96, 31.85], [-8.94, -11.77, 29.58], [-10.23, -13.97, 28.13], [-7.66, -13.97, 25.94], [-8.96, -11.75, 24.49], [-6.32, -11.78, 22.28], [-7.72, -14.11, 20.89], [-2.49, -0.74, 33.3], [-3.79, -2.94, 31.85], [-5.09, -0.75, 29.58], [-6.38, -2.95, 28.13], [-3.81, -2.95, 25.94], [-5.11, -0.73, 24.49], [-2.5, -0.78, 22.36], [-3.84, -3.06, 20.92], [-10.21, -13.96, 33.3], [-7.64, -0.74, 31.85], [-5.09, -13.97, 29.58], [-2.52, -0.74, 28.13], [-7.66, -0.74, 25.94], [-5.14, -13.95, 24.46], [-10.22, -13.97, 22.38], [-7.68, -0.65, 20.93], [-2.49, -5.15, 33.3], [-3.79, -7.35, 31.85], [-5.09, -5.15, 29.58], [-6.38, -7.35, 28.13], [-3.81, -7.35, 25.94], [-5.13, -5.15, 24.47], [-2.51, -5.17, 22.37], [-3.79, -7.41, 20.92], [-6.35, -2.95, 33.3], [-7.64, -5.15, 31.85], [-1.23, -2.95, 29.58], [-2.52, -5.15, 28.13], [-7.66, -5.15, 25.94], [-1.25, -2.95, 24.49], [-6.36, -2.93, 22.36], [-7.71, -5.02, 20.9], [-6.35, -7.35, 33.3], [-7.64, -9.56, 31.85], [-8.94, -7.36, 29.58], [-2.52, -9.56, 28.13], [-7.66, -9.56, 25.94], [-8.96, -7.36, 24.49], [-6.33, -7.36, 22.31], [-7.75, -9.51, 20.81]], "relaxed_positions_A": [[-7.71, -11.58, 7.38], [-5.79, -9.65, 7.02], [-5.79, -9.65, 9.8], [-7.72, -11.58, 9.94], [-7.71, -11.57, 12.59], [-5.78, -9.64, 12.59], [-5.77, -9.65, 15.34], [-7.71, -11.58, 15.28], [-7.7, -11.56, 17.9], [-5.74, -9.67, 18.06], [-7.71, -7.72, 7.38], [-5.79, -5.79, 7.02], [-5.79, -5.8, 9.8], [-7.72, -7.72, 9.94], [-7.71, -7.71, 12.59], [-5.78, -5.78, 12.59], [-5.77, -5.78, 15.36], [-7.71, -7.72, 15.32], [-7.72, -7.82, 18.02], [-5.76, -5.83, 18.08], [-7.71, -3.87, 7.38], [-5.79, -1.94, 7.02], [-5.79, -1.94, 9.8], [-7.72, -3.87, 9.94], [-7.71, -3.86, 12.59], [-5.78, -1.93, 12.59], [-5.78, -1.94, 15.36], [-7.71, -3.87, 15.31], [-7.71, -3.95, 18.01], [-5.79, -1.94, 18.08], [-3.86, -11.58, 7.38], [-9.64, -9.65, 7.02], [-9.64, -9.65, 9.8], [-3.86, -11.58, 9.94], [-3.86, -11.57, 12.59], [-9.64, -9.64, 12.59], [-9.65, -9.65, 15.33], [-3.85, -11.58, 15.27], [-3.84, -11.59, 17.94], [-9.67, -9.68, 18.03], [-3.86, -7.72, 7.38], [-1.93, -5.79, 7.02], [-1.93, -5.8, 9.8], [-3.86, -7.72, 9.94], [-3.86, -7.71, 12.59], [-1.93, -5.78, 12.59], [-1.93, -5.79, 15.35], [-3.85, -7.72, 15.28], [-3.84, -7.72, 17.95], [-1.94, -5.81, 18.07], [-3.86, -3.87, 7.38], [-1.93, -1.94, 7.02], [-1.93, -1.94, 9.8], [-3.86, -3.87, 9.94], [-3.86, -3.86, 12.59], [-1.93, -1.93, 12.59], [-1.92, -1.94, 15.36], [-3.85, -3.86, 15.3], [-3.85, -3.82, 17.99], [-1.92, -1.93, 18.08], [-3.86, -0.01, 7.38], [-5.79, -13.51, 7.02], [-5.79, -13.51, 9.8], [-3.86, -0.01, 9.94], [-3.86, 0.0, 12.59], [-5.78, -13.5, 12.59], [-5.77, -13.51, 15.35], [-7.71, -15.44, 15.32], [-7.72, -15.35, 18.02], [-5.75, -13.49, 18.07], [-7.71, -0.01, 7.38], [-9.64, -13.51, 7.02], [-9.64, -13.51, 9.8], [-0.0, -0.01, 9.94], [0.0, 0.0, 12.59], [-9.64, -13.5, 12.59], [-9.64, -13.51, 15.34], [-11.56, -15.44, 15.29], [-7.7, -0.04, 17.97], [-9.66, -13.49, 18.05], [-2.51, -9.52, 33.36], [-3.81, -11.73, 31.91], [-5.11, -9.53, 29.63], [-6.4, -11.73, 28.19], [-3.83, -11.73, 26.0], [-5.15, -9.53, 24.49], [-2.49, -9.5, 22.42], [-3.76, -11.7, 20.95], [-6.37, -11.73, 33.36], [-7.67, -13.93, 31.91], [-8.97, -11.73, 29.63], [-10.26, -13.93, 28.19], [-7.68, -13.93, 26.0], [-8.98, -11.73, 24.55], [-6.34, -11.74, 22.21], [-7.72, -14.18, 20.92], [-2.51, -0.71, 33.36], [-3.81, -2.91, 31.91], [-5.11, -0.71, 29.63], [-6.4, -2.91, 28.19], [-3.83, -2.91, 26.0], [-5.14, -0.7, 24.55], [-2.49, -0.8, 22.41], [-3.84, -3.07, 20.97], [-10.23, -13.93, 33.36], [-7.67, -0.71, 31.91], [-5.11, -13.94, 29.63], [-2.54, -0.71, 28.19], [-7.68, -0.71, 26.0], [-5.15, -13.92, 24.5], [-10.21, -13.94, 22.41], [-7.68, -0.6, 20.97], [-2.51, -5.12, 33.36], [-3.81, -7.32, 31.91], [-5.11, -5.12, 29.63], [-6.4, -7.32, 28.19], [-3.83, -7.32, 26.0], [-5.13, -5.1, 24.54], [-2.51, -5.16, 22.42], [-3.8, -7.39, 20.96], [-6.37, -2.91, 33.36], [-7.67, -5.12, 31.91], [-1.25, -2.92, 29.63], [-2.54, -5.12, 28.19], [-7.68, -5.12, 26.0], [-1.27, -2.93, 24.56], [-6.37, -2.86, 22.41], [-7.71, -4.94, 20.96], [-6.37, -7.32, 33.36], [-7.67, -9.52, 31.91], [-8.97, -7.33, 29.63], [-2.54, -9.53, 28.19], [-7.68, -9.53, 26.0], [-8.99, -7.34, 24.56], [-6.33, -7.24, 22.38], [-7.73, -9.31, 20.9]], "largest_force_eV_per_A": 0.053}, "run_times": ["structure search with the learned potential PET-MAD and D3 (136 atoms): 135 s on 16 vCPUs (AMD EPYC).", "r²SCAN+rVV10 relaxation of a slab in our DFT code, 3 runs (56 to 136 atoms): 26 to 303 s each on 16 vCPUs (AMD EPYC).", "r²SCAN+rVV10 single point of a slab in our DFT code, 3 runs (56 to 136 atoms): 26 to 419 s each on 16 vCPUs (AMD EPYC, Intel Xeon)."]}